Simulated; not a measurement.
{"formula": "C14H16F2N2O3", "space_group": "P-1", "property": "Bader charges", "method": {"name": "r²SCAN+rVV10, with Bader's analysis of the density", "program": "our DFT code", "known_error": "In our tests on over 100 crystals, our DFT code's and VASP's mean charges of an element differed by 0.01 e in the median, and by about 0.3 e at most, in perchlorates, where our DFT code's match a calculation with all the electrons."}, "notes": ["Sites are numbered by element in the order of the structure's list, and are given only where an element's atoms differ by 0.05 e or more.", "A Bader charge is not an oxidation state: in a salt it's usually smaller, and in an alloy it also counts how the atoms share the space.", "Our own script averages the atoms' charges, and gives any maximum of the density on a bond between two like atoms of a non-metal or metalloid to those atoms.", "The remaining notes are on the crystal's structure and ground state.", "In a crystal of molecules, the gap in r²SCAN+rVV10 was typically 35 to 45% narrower than by G₀W₀ in our tests."], "values": {"mean_charges_e": {"C": 0.47, "H": 0.06, "O": -1.21, "N": -1.27, "F": -0.69}, "charges_of_unlike_sites_e": {"C1": 1.5, "C2": 0.36, "C3": 0.02, "C4": -0.02, "C5": 0.34, "C6": 1.64, "C7": 0.49, "C8": 0.49, "C9": 0.39, "C10": 0.34, "C11": 0.02, "C12": 0.49, "C13": 0.02, "C14": 0.5, "H1": 0.06, "H2": 0.09, "H3": 0.07, "H4": 0.05, "H5": 0.05, "H6": 0.06, "H7": 0.02, "H8": 0.05, "H9": 0.08, "H10": 0.08, "H11": 0.05, "H12": 0.08, "H13": 0.05, "H14": 0.09, "H15": 0.03, "H16": 0.1, "O1": -1.25, "O2": -1.15, "O3": -1.23}, "mean_basin_volumes_Å3": {"C": 8.5, "H": 6.1, "O": 16.4, "N": 11.1, "F": 16.2}}, "structure": {"cell": {"a": 8.396, "b": 8.479, "c": 9.628, "alpha": 104.17, "beta": 96.19, "gamma": 98.45}, "sites": [["C", "2i", 0.0034, 0.0567, 0.2094], ["C", "2i", 0.0736, 0.7939, 0.202], ["C", "2i", 0.0808, 0.2335, 0.9102], ["C", "2i", 0.1398, 0.0682, 0.8805], ["C", "2i", 0.1717, 0.5888, 0.4725], ["C", "2i", 0.213, 0.3717, 0.9053], ["C", "2i", 0.2664, 0.0588, 0.3398], ["C", "2i", 0.267, 0.1542, 0.48], ["C", "2i", 0.2826, 0.6459, 0.8964], ["C", "2i", 0.3272, 0.5135, 0.2703], ["C", "2i", 0.4024, 0.2558, 0.5667], ["C", "2i", 0.418, 0.0695, 0.2927], ["C", "2i", 0.4411, 0.8327, 0.626], ["C", "2i", 0.447, 0.734, 0.4859], ["H", "2i", 0.0484, 0.7472, 0.2948], ["H", "2i", 0.0465, 0.2645, 1.0189], ["H", "2i", 0.0773, 0.5052, 0.3904], ["H", "2i", 0.1233, 0.6979, 0.5233], ["H", "2i", 0.1706, 0.737, 0.1554], ["H", "2i", 0.182, 0.0334, 0.9781], ["H", "2i", 0.2023, 0.525, 0.5557], ["H", "2i", 0.2057, 0.4533, 0.215], ["H", "2i", 0.218, 0.7457, 0.888], ["H", "2i", 0.2415, 0.0701, 0.8183], ["H", "2i", 0.3431, 0.6104, 0.8019], ["H", "2i", 0.3296, 0.8316, 0.6725], ["H", "2i", 0.3908, 0.5749, 0.1997], ["H", "2i", 0.373, 0.6778, 0.9934], ["H", "2i", 0.3935, 0.417, 0.2911], ["H", "2i", 0.3902, 0.3245, 0.674], ["O", "2i", 0.0139, 0.2072, 0.2438], ["O", "2i", 0.1573, 0.51, 0.8992], ["O", "2i", 0.3553, 0.3601, 0.9079], ["N", "2i", 0.1215, 0.9741, 0.2476], ["N", "2i", 0.3111, 0.6313, 0.4033], ["F", "2i", 0.1248, 0.1479, 0.5331], ["F", "2i", 0.4248, -0.0188, 0.1571]], "relaxed_in": "r²SCAN+rVV10", "starting_structure": "a measured one from the Crystallography Open Database"}, "ground_state": {"method": "r²SCAN+rVV10", "program": "our DFT code", "energy_above_hull_meV_per_atom": 259, "magnetic_order": "none"}, "notes_on_the_results": {"notes": ["The remaining notes are on the crystal's structure and ground state.", "Its volume ends 8% smaller and its cell's c ends 9% shorter than in the measured structure from which it began. The calculation leaves out thermal and zero-point expansion."]}, "run_times": {"this_property": ["Our DFT code, r²SCAN+rVV10 single point with Bader charges (74 atoms, 72 k-points): 48 s on 16 vCPUs (Intel Xeon)."]}}